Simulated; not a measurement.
{"material": "amorphous SiO₂/largely crystalline HfO₂ with an oxide layer of 50% Al and 50% Lu", "family": "dipole layers between amorphous silica and largely crystalline hafnia", "design": {"dopant": "Al", "codopant": "Lu", "share": 50}, "added_cations_1e14_per_cm2": {"Al": 3.63, "Lu": 3.63}, "method": "Learned potentials made this structure. NEP89 quenched the two films, and PET-MAD relaxed them, and then, with every mass set to 25 u, melted the middle of the stack at 5000 K, held it at 3200 K for 4.5 ps, cooled it to 1400 K in 9 ps and then to 100 K, and relaxed it. r²SCAN at 500 eV (PAW, Γ point, dipole correction) then relaxed it for up to 12 steps, towards 0.12 eV/Å. Atoms tagged 0 stayed where the potentials put them, and those tagged 2 moved as one body. The undoped stacks' and crystalline oxides' values were calculated beforehand in the DFT code, with the same PAW files. A threshold shift is the vacuum step of a blank, which is the same stack with a layer of HfO₂, less this stack's.", "check_against_measurements": "This method missed its check: for six elements, differences between mean shifts were 0.32 V off, where 0.25 was allowed and predicting no change gives 0.44. That supports a large change's direction, and not its size. The other quantities are unchecked. Measured with Al alone, in other stacks: +40 mV for each 10¹⁴/cm² (Suarez-Segovia et al., IEEE Electron Device Letters), and +0.12 V for 0.56 nm of its oxide (Zheng et al., IEEE Transactions on Electron Devices, 2022). No measured shift was compared for Lu.", "limits": "There is no silicon channel, gate metal or fixed charge, and the layer was put at the interface by hand. The potentials have no explicit long-range electrostatics. PET-MAD's energies favour large dipoles more than r²SCAN's do, so it probably exaggerates differences between layers. The slab's free faces can set its gap. The melt's height is fixed by an assumed volume for each oxide, which the added thickness mostly repeats.", "note": "This is one small glass. Its step scatters from glass to glass by 0.6 to 1.2 V, depending on the layer, so only the mean of many is a prediction. A state's shares are as the DFT code divides it among the atoms, and another division would give other shares.", "zero_of_the_shifts": "The blank only adds HfO₂ to HfO₂, which should shift nothing, yet its vacuum step lies 0.26 ± 0.05 V from that of the stack with no layer, for an unknown cause. So the zero of these shifts is unsure by about that much, and those from the blank were mostly more negative than the measured ones. This layer's mean shift is negative from the blank and positive from the stack with no layer, so the calculation doesn't show which way it moves a threshold.", "threshold_shift_of_all_cells_V": {"mean": -0.135, "standard_error": 0.084, "cells": 128, "mean_from_the_stack_with_no_layer": 0.13}, "r2SCAN": {"vacuum_step_hafnia_less_silica_eV": -0.875, "slab_gap_eV": 4.139, "highest_filled_state_shares": {"O": 0.92, "Si": 0.0, "Hf": 0.04, "Al": 0.01, "Lu": 0.03}, "lowest_empty_state_shares": {"O": 0.41, "Si": 0.0, "Hf": 0.59, "Al": 0.0, "Lu": 0.0}, "threshold_shift_V": -1.129, "largest_force_left_eV_per_angstrom": 0.097, "dopants": {"Al": {"effective_coordination_number": 4.22, "oxygen_bond_angstrom": 1.805, "share_of_its_oxygens_on_Si": 0.53, "share_of_its_oxygens_on_Hf": 0.65}, "Lu": {"effective_coordination_number": 4.96, "oxygen_bond_angstrom": 2.191, "share_of_its_oxygens_on_Si": 0.43, "share_of_its_oxygens_on_Hf": 0.76}}, "Si_O_Si_bridges": 40, "oxygens_on_one_Si": 16, "O_O_bonds": 0}, "structure_from_the_learned_potentials": {"cell_angstrom": [10.5, 10.5, 30.0], "elements": "O O Si O Si Si Si O O O O Si O O O O O O O Si O Si O Si O Si Si O O Si O Si O O O O O Si O O Si O Si Si O O Si O O O O Si Si O O O Si O Si O O O O O O O O Si O Si Si O Hf O O Hf O Hf O O Hf O Hf O O O O O Hf Hf O O Hf O O O O Hf O O Hf O O O O O O O Hf Hf O O O O Hf O Hf O Hf Hf O O Hf Hf Hf O O Hf O O Hf O Hf O O O O Hf O Hf O O O O Al O Lu Al O O O O O Lu O O Al Lu O O O O Lu Al", "tags": "01110001101101101001010101101101101111000100010111111011000110001001110122111111122221211221121121211211112212212122222112221121222221112211212111111111111111111111", "positions_angstrom": [[1.367, 3.552, 9.487], [1.154, 3.026, 12.039], [6.919, 4.798, 9.986], [4.471, 4.852, 13.462], [2.68, 0.043, 7.692], [1.785, 3.06, 7.99], [7.221, 2.867, 6.376], [6.312, 9.132, 11.713], [8.936, 9.496, 11.444], [1.906, 1.447, 7.924], [4.089, 1.835, 14.479], [4.87, 8.765, 12.328], [5.672, 4.278, 9.079], [4.263, 10.033, 13.104], [3.65, 6.203, 15.578], [3.459, 10.0, 9.038], [4.798, 2.903, 17.188], [0.466, 3.497, 7.065], [2.461, 7.602, 9.017], [9.825, 7.991, 16.085], [6.526, 1.433, 5.974], [1.279, 3.594, 15.682], [8.234, 2.994, 7.728], [7.474, 9.993, 11.012], [9.153, 5.465, 6.998], [3.144, 5.428, 14.29], [7.455, 2.552, 11.836], [6.089, 9.77, 7.208], [7.235, 1.041, 11.365], [3.766, 0.278, 14.428], [8.081, 5.749, 9.316], [10.497, 9.086, 11.367], [3.6, 3.841, 11.182], [5.876, 3.805, 6.588], [1.55, 10.328, 17.687], [0.189, 7.56, 11.865], [5.95, 5.328, 11.231], [1.949, 3.917, 10.961], [10.291, 7.312, 8.311], [7.688, 7.738, 7.786], [4.943, 3.433, 7.899], [10.005, 0.711, 14.639], [8.811, 6.591, 8.119], [9.366, 3.856, 6.845], [3.839, 0.305, 6.544], [3.81, 8.364, 11.172], [5.399, 0.698, 6.94], [1.466, 5.454, 11.143], [9.271, 2.367, 17.191], [7.731, 6.743, 13.233], [1.982, 6.264, 13.504], [0.758, 6.168, 12.408], [6.534, 7.374, 14.112], [5.242, 8.067, 8.998], [7.76, 3.555, 10.611], [6.955, 1.305, 15.587], [3.756, 8.474, 9.57], [8.5, 3.417, 5.456], [6.584, 8.789, 8.376], [6.001, 3.064, 12.498], [10.354, 5.209, 18.934], [1.533, 9.385, 7.395], [3.312, 3.668, 7.689], [7.314, 9.8, 9.424], [4.512, 10.28, 15.831], [0.505, 9.265, 9.788], [5.182, 1.82, 8.131], [0.623, 10.154, 14.18], [8.746, 2.579, 12.827], [4.953, 4.284, 12.007], [1.046, 8.33, 8.574], [2.155, 0.015, 14.666], [8.437, 9.606, 23.01], [4.939, 0.541, 24.537], [7.017, 2.618, 19.336], [1.042, 8.91, 19.062], [3.467, 5.058, 18.789], [5.088, 3.617, 19.061], [6.352, 5.24, 18.86], [8.122, 10.05, 20.873], [0.285, 1.425, 18.278], [10.185, 5.474, 22.728], [1.433, 4.355, 23.014], [3.187, 0.218, 22.725], [3.186, 5.465, 22.719], [6.812, 8.871, 14.703], [10.187, 0.223, 22.717], [5.63, 8.257, 17.248], [8.781, 2.16, 15.299], [6.687, 6.941, 24.11], [1.435, 0.54, 24.538], [4.966, 4.752, 20.943], [4.914, 8.772, 19.064], [1.432, 2.982, 24.488], [4.747, 7.245, 20.437], [1.464, 2.314, 16.611], [4.932, 2.983, 24.492], [6.485, 9.866, 16.342], [3.185, 2.939, 22.532], [6.607, 6.249, 15.323], [6.614, 0.822, 20.368], [8.434, 5.794, 24.544], [10.018, 5.238, 12.988], [1.692, 9.946, 20.686], [1.455, 4.833, 21.015], [1.603, 7.186, 20.175], [10.186, 8.196, 22.531], [6.686, 8.195, 22.527], [6.51, 6.243, 20.633], [10.187, 6.944, 24.116], [4.936, 5.792, 24.533], [7.129, 7.753, 19.412], [10.187, 2.947, 22.53], [4.059, 0.083, 18.752], [3.187, 6.938, 24.107], [3.186, 8.191, 22.523], [10.188, 1.69, 24.112], [6.688, 0.222, 22.72], [6.687, 1.688, 24.115], [3.209, 0.852, 20.438], [6.827, 10.232, 18.613], [8.438, 0.54, 24.538], [1.436, 9.605, 23.009], [3.187, 1.688, 24.116], [10.375, 6.192, 20.622], [4.841, 2.081, 20.38], [8.436, 8.235, 24.483], [3.123, 5.923, 20.572], [4.936, 8.233, 24.481], [8.438, 2.982, 24.485], [4.936, 4.35, 23.013], [6.687, 5.47, 22.722], [8.437, 4.357, 23.015], [3.085, 8.123, 18.408], [9.937, 2.485, 19.705], [9.726, 7.906, 19.72], [1.438, 8.234, 24.482], [4.938, 9.604, 23.009], [5.049, 9.987, 20.885], [8.663, 3.764, 19.046], [1.438, 5.793, 24.539], [9.422, 6.461, 15.567], [6.681, 2.943, 22.534], [8.404, 5.103, 20.777], [8.3, 5.576, 14.424], [2.222, 1.936, 19.139], [3.202, 1.143, 17.156], [10.268, 3.473, 12.947], [2.523, 3.981, 14.74], [10.49, 3.345, 14.712], [5.103, 7.515, 13.324], [9.814, 10.186, 18.726], [7.752, 3.905, 14.833], [2.624, 6.39, 17.323], [1.048, 4.93, 16.576], [0.118, 8.774, 14.935], [8.439, 9.155, 19.351], [7.093, 6.663, 17.359], [8.472, 8.541, 16.838], [0.4, 7.43, 17.252], [8.487, 5.003, 17.393], [0.719, 9.957, 12.551], [5.599, 3.079, 15.172], [10.107, 5.673, 17.232]]}, "structure_after_r2SCAN": {"cell_angstrom": [10.5, 10.5, 30.0], "elements": "O O Si O Si Si Si O O O O Si O O O O O O O Si O Si O Si O Si Si O O Si O Si O O O O O Si O O Si O Si Si O O Si O O O O Si Si O O O Si O Si O O O O O O O O Si O Si Si O Hf O O Hf O Hf O O Hf O Hf O O O O O Hf Hf O O Hf O O O O Hf O O Hf O O O O O O O Hf Hf O O O O Hf O Hf O Hf Hf O O Hf Hf Hf O O Hf O O Hf O Hf O O O O Hf O Hf O O O O Al O Lu Al O O O O O Lu O O Al Lu O O O O Lu Al", "tags": "01110001101101101001010101101101101111000100010111111011000110001001110122111111122221211221121121211211112212212122222112221121222221112211212111111111111111111111", "positions_angstrom": [[1.367, 3.552, 9.487], [1.162, 3.124, 12.036], [6.917, 4.813, 9.981], [4.524, 4.922, 13.45], [2.68, 0.043, 7.692], [1.785, 3.06, 7.99], [7.221, 2.867, 6.376], [6.274, 9.206, 11.692], [8.922, 9.475, 11.433], [1.906, 1.447, 7.924], [4.114, 1.994, 14.355], [4.832, 8.859, 12.309], [5.672, 4.278, 9.079], [4.206, 10.151, 13.024], [3.684, 6.296, 15.548], [3.459, 10.0, 9.038], [4.761, 3.08, 17.121], [0.466, 3.497, 7.065], [2.461, 7.602, 9.017], [9.83, 8.206, 15.972], [6.526, 1.433, 5.974], [1.264, 3.801, 15.628], [8.234, 2.994, 7.728], [7.477, 10.017, 11.009], [9.153, 5.465, 6.998], [3.19, 5.533, 14.251], [7.47, 2.594, 11.822], [6.089, 9.77, 7.208], [7.298, 1.071, 11.377], [3.762, 0.444, 14.339], [8.081, 5.749, 9.316], [10.507, 9.174, 11.363], [3.621, 3.882, 11.172], [5.876, 3.805, 6.588], [1.496, 10.561, 17.582], [0.313, 7.686, 11.879], [5.965, 5.37, 11.216], [1.972, 3.975, 10.943], [10.291, 7.312, 8.311], [7.688, 7.738, 7.786], [4.943, 3.433, 7.899], [10.003, 0.924, 14.596], [8.811, 6.591, 8.119], [9.366, 3.856, 6.845], [3.839, 0.305, 6.544], [3.787, 8.39, 11.168], [5.399, 0.698, 6.94], [1.541, 5.536, 11.064], [9.245, 2.616, 17.136], [7.72, 6.889, 13.17], [2.077, 6.375, 13.421], [0.845, 6.261, 12.338], [6.544, 7.564, 14.046], [5.242, 8.067, 8.998], [7.761, 3.564, 10.571], [6.948, 1.495, 15.529], [3.756, 8.474, 9.57], [8.5, 3.417, 5.456], [6.584, 8.789, 8.376], [6.01, 3.099, 12.459], [10.32, 5.42, 18.812], [1.533, 9.385, 7.395], [3.312, 3.668, 7.689], [7.314, 9.8, 9.424], [4.502, 10.449, 15.739], [0.505, 9.265, 9.788], [5.182, 1.82, 8.131], [0.615, 10.375, 14.107], [8.747, 2.706, 12.821], [4.97, 4.326, 11.993], [1.046, 8.33, 8.574], [2.143, 0.252, 14.589], [8.427, 9.772, 22.896], [4.929, 0.707, 24.423], [6.981, 2.831, 19.236], [1.028, 9.132, 18.947], [3.477, 5.272, 18.703], [5.079, 3.818, 18.978], [6.367, 5.438, 18.773], [8.107, 10.26, 20.784], [0.252, 1.668, 18.258], [10.174, 5.639, 22.615], [1.422, 4.52, 22.9], [3.177, 0.384, 22.612], [3.175, 5.631, 22.605], [6.814, 9.08, 14.582], [10.177, 0.389, 22.604], [5.63, 8.471, 17.156], [8.763, 2.365, 15.247], [6.677, 7.107, 23.997], [1.425, 0.706, 24.425], [4.961, 4.961, 20.844], [4.862, 9.01, 18.95], [1.422, 3.148, 24.374], [4.731, 7.454, 20.292], [1.438, 2.557, 16.599], [4.922, 3.149, 24.378], [6.499, 10.055, 16.246], [3.174, 3.105, 22.418], [6.646, 6.477, 15.287], [6.595, 1.028, 20.267], [8.424, 5.959, 24.431], [10.083, 5.365, 12.868], [1.696, 10.112, 20.594], [1.447, 5.046, 20.911], [1.614, 7.328, 19.924], [10.175, 8.362, 22.418], [6.676, 8.36, 22.414], [6.502, 6.465, 20.553], [10.176, 7.109, 24.002], [4.926, 5.958, 24.42], [7.154, 7.965, 19.339], [10.177, 3.113, 22.417], [4.027, 0.326, 18.678], [3.177, 7.104, 23.993], [3.176, 8.357, 22.409], [10.177, 1.856, 23.998], [6.678, 0.388, 22.606], [6.677, 1.854, 24.002], [3.188, 1.071, 20.382], [6.808, 10.448, 18.516], [8.427, 0.706, 24.424], [1.426, 9.771, 22.896], [3.176, 1.854, 24.002], [10.372, 6.383, 20.504], [4.82, 2.292, 20.292], [8.425, 8.401, 24.37], [3.121, 6.127, 20.488], [4.925, 8.399, 24.367], [8.428, 3.148, 24.372], [4.925, 4.516, 22.899], [6.677, 5.635, 22.608], [8.426, 4.523, 22.902], [3.073, 8.406, 18.24], [9.858, 2.74, 19.649], [9.738, 8.124, 19.632], [1.428, 8.399, 24.368], [4.927, 9.77, 22.896], [5.037, 10.188, 20.784], [8.613, 3.993, 18.909], [1.428, 5.958, 24.426], [9.461, 6.676, 15.438], [6.671, 3.109, 22.421], [8.39, 5.335, 20.667], [8.234, 5.767, 14.434], [2.15, 2.126, 19.12], [3.157, 1.311, 17.05], [10.268, 3.613, 12.909], [2.522, 4.102, 14.674], [10.467, 3.551, 14.677], [5.073, 7.634, 13.331], [9.79, 10.418, 18.663], [7.719, 4.088, 14.778], [2.609, 6.604, 17.263], [1.057, 5.167, 16.472], [0.142, 8.985, 14.837], [8.444, 9.366, 19.288], [7.096, 6.897, 17.331], [8.472, 8.769, 16.703], [0.384, 7.656, 17.158], [8.482, 5.244, 17.242], [0.683, 10.163, 12.478], [5.578, 3.239, 15.123], [10.106, 5.901, 17.114]]}, "run_times": ["melt and quench of 2 cells with the learned potential PET-MAD, 64 runs (164 atoms): 1,995 to 9,779 s each on 4 vCPUs (AMD EPYC, Intel Xeon).", "r²SCAN relaxation, 128 runs (164 atoms): 112 to 1,323 s each on 16 vCPUs (AMD EPYC, Intel Xeon).", "HSE06 single point, 4 runs (164 atoms): 465 to 847 s each on 16 vCPUs (AMD EPYC, Intel Xeon)."]}